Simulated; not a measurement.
{"formula": "Sb2Te3", "space_group": "C2/m", "property": "electric field gradients and quadrupole couplings", "method": {"name": "r²SCAN+rVV10", "program": "dft", "known_error": "In our tests on 74 crystals, 83 quadrupole couplings of various elements lay typically 10% from the measured ones, and within 25% four times in five, though small ones can be far off."}, "notes": ["The gradients are for atoms at rest. Vzz is the tensor's principal value of largest size. A coupling is the size of eQVzz/h, for the isotope's tabulated quadrupole moment Q (Stone, IAEA, INDC(NDS)-0833, 2021). A site's number counts its element's sites in the structure's order.", "Spin–orbit coupling is left out, which can move the gradients at and beside Sb and Te. In our tests it moved some heavy elements' by next to nothing, and Bi's in Bi₂Se₃ by over half.", "The remaining notes are on the crystal's structure and ground state.", "A crystal with this formula and space group has been made, but this one began from another, predicted structure, and needn't have the same arrangement of atoms.", "The ground state's two gaps alone don't show whether spin–orbit coupling has inverted the bands.", "Without spin–orbit coupling, a narrow gap in r²SCAN+rVV10 of a compound of Sb, Te, Hg or Tl can be too wide as well as too narrow.", "With spin–orbit coupling a gap in r²SCAN+rVV10 is usually too narrow, unless the bands are inverted, so it needn't be nearer the real one than the gap without."], "structure": {"cell": {"a": 15.027, "b": 4.264, "c": 10.442, "beta": 95.76}, "sites": [["Sb", "4i", 0.1138, 0, 0.4514], ["Sb", "4i", 0.3021, 0, 0.8606], ["Te", "4i", 0.1225, 0, 0.9608], ["Te", "4i", 0.2798, 0, 0.3412], ["Te", "4i", 0.4718, 0, 0.7117]], "relaxed_in": "r²SCAN+rVV10", "starting_structure": "a calculated one from the Alexandria database"}, "values": {"sites": {"Sb1": {"Vzz_1e21_V_per_m2": -15.4, "asymmetry": 0.15, "Vzz_axis": "at 32° to its shortest bond (to Te)", "isotope": "121Sb", "quadrupole_coupling_size_MHz": 202, "highest_NQR_line_MHz": 60.2}, "Sb2": {"Vzz_1e21_V_per_m2": 2.97, "asymmetry": 0.63, "Vzz_axis": "at 57° to its shortest bond (to Te)", "isotope": "121Sb", "quadrupole_coupling_size_MHz": 39.0, "highest_NQR_line_MHz": 11.0}, "Te1": {"Vzz_1e21_V_per_m2": -6.66, "asymmetry": 0.3}, "Te2": {"Vzz_1e21_V_per_m2": 30.0, "asymmetry": 0.51}, "Te3": {"Vzz_1e21_V_per_m2": -23.3, "asymmetry": 0.4}}}, "ground_state": {"method": "r²SCAN+rVV10", "program": "dft", "energy_above_hull_meV_per_atom": 0, "magnetic_order": "none"}, "notes_on_the_results": {"notes": ["By Löwdin's projections, Sb1's p orbital along the axis of Vzz holds 1.04 electrons, and the two across it 0.90 each on average; Sb2's p orbital along the axis of Vzz holds 0.89 electrons, and the two across it 0.92 each on average. These counts move charge from anions to cations, so they compare only between sites with like neighbours, and to about 0.03 electron. In our tests an imbalance of under 0.2 electron followed the gradient poorly."]}, "run_times": {"this_property": ["r²SCAN+rVV10 single point with electric field gradients (10 atoms, 120 k-points): 12 s on 16 vCPUs (AMD EPYC).", "r²SCAN+rVV10 single point (10 atoms, 120 k-points): 15 s on 16 vCPUs (AMD EPYC).", "Together these used 7.2 vCPU-minutes."]}}